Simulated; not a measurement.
{"material": "amorphous SiO₂/largely crystalline HfO₂ with an oxide layer of 50% Be and 50% P, at 3.6×10¹⁴ cations/cm²", "family": "thinner and thicker dipole layers between amorphous silica and largely crystalline hafnia", "design": {"dopant": "P", "codopant": "Be", "share": 50, "cations": 4}, "added_cations_1e14_per_cm2": {"Be": 1.81, "P": 1.81}, "method": "Learned potentials made this structure. NEP89 quenched the two films, and PET-MAD relaxed them, and then, with every mass set to 25 u, melted the middle of the stack at 5000 K, held it at 3200 K for 4.5 ps, cooled it to 1400 K in 9 ps and then to 100 K, and relaxed it. r²SCAN at 500 eV (PAW, Γ point, dipole correction) then relaxed it for up to 12 steps, towards 0.12 eV/Å. Atoms tagged 0 stayed where the potentials put them, and those tagged 2 moved as one body. The undoped stacks' and crystalline oxides' values were calculated beforehand in the DFT code, with the same PAW files. A threshold shift is the vacuum step of a blank, which is the same stack with a layer of HfO₂, less this stack's. In trials with P alone, at eight cations a cell, no chain of bonds joined the silica to the hafnia in 3 of 16 cells. The shift of such a cell is that of two separate faces with the oxide between them, and not of a bonded gate stack. The blank's layer has as many cations as this one. What HSE06 adds to the blank is taken from a blank with eight. No cell was tested for whether bonds still join the silica to the hafnia.", "check_against_measurements": "At this dose the method failed its check. With La, Al and Y, mean shifts from the blank were 0.165 V off, where predicting no shift gives 0.166, though the three came out in the measured order. From the stack with no layer, which wasn't the check's zero, they were 0.05 V off. The measured values were interpolated or scaled from other doses, and the other elements and quantities are unchecked at this one. No measured shift was compared for Be. No measured shift was compared for P.", "limits": "There is no silicon channel, gate metal or fixed charge, and the layer was put at the interface by hand. The potentials have no explicit long-range electrostatics. PET-MAD's energies favour large dipoles more than r²SCAN's do, so it probably exaggerates differences between layers. The slab's free faces can set its gap. The melt's height is fixed by an assumed volume for each oxide, which the added thickness mostly repeats.", "note": "This is one small glass. Its step scatters from glass to glass by 0.6 to 1.2 V, depending on the layer, so only the mean of many is a prediction. A state's shares are as the DFT code divides it among the atoms, and another division would give other shares.", "zero_of_the_shifts": "The blank only adds HfO₂ to HfO₂, which should shift nothing, yet its vacuum step lies 0.21 ± 0.05 V from that of the stack with no layer, for an unknown cause. So the zero of these shifts is unsure by about that much, and those from the blank were mostly more negative than the measured ones. This layer's mean shift is negative from the blank and positive from the stack with no layer, so the calculation doesn't show which way it moves a threshold.", "threshold_shift_of_all_cells_V": {"mean": -0.17, "standard_error": 0.089, "cells": 127, "mean_from_the_stack_with_no_layer": 0.041}, "r2SCAN": {"vacuum_step_hafnia_less_silica_eV": -1.52, "slab_gap_eV": 3.78, "highest_filled_state_shares": {"O": 0.96, "Si": 0.0, "Hf": 0.04, "Be": 0.0, "P": 0.0}, "lowest_empty_state_shares": {"O": 0.33, "Si": 0.0, "Hf": 0.66, "Be": 0.0, "P": 0.0}, "threshold_shift_V": -0.078, "largest_force_left_eV_per_angstrom": 0.08, "dopants": {"Be": {"effective_coordination_number": 3.44, "oxygen_bond_angstrom": 1.588, "share_of_its_oxygens_on_Si": 0.17, "share_of_its_oxygens_on_Hf": 0.5}, "P": {"effective_coordination_number": 3.96, "oxygen_bond_angstrom": 1.534, "share_of_its_oxygens_on_Si": 0.12, "share_of_its_oxygens_on_Hf": 0.62}}, "Si_O_Si_bridges": 44, "oxygens_on_one_Si": 8, "O_O_bonds": 0}, "structure_from_the_learned_potentials": {"cell_angstrom": [10.5, 10.5, 28.0], "elements": "O O Si O O Si O Si Si O O O Si O O O O O O O O O O Si O O O O O Si Si O Si Si O O O O Si O O O O Si Si O Si Si Si O O Si Si O Si O O O Si O O O Si O Si O O Si O O O Si O O Hf O O O Hf O Hf O O O O O O Hf O O Hf O O O O O Hf O Hf O Hf O Hf O Hf Hf O Hf Hf Hf O Hf O O Hf O O Hf O Hf O Hf O O O O O O O O Hf Hf O Hf O O O O Hf O Hf O O O O Be O O P O O O Be O P", "tags": "10111001000001111011110001100110010111100010001010000010110100100001101012122121121112211211112112221122221222212121212211221221111211122221121211111111111", "positions_angstrom": [[6.746, 6.941, 11.191], [4.267, 9.809, 8.829], [1.901, 2.766, 10.429], [0.416, 2.549, 17.129], [0.573, 2.192, 11.174], [1.011, 0.326, 6.782], [6.202, 9.382, 6.909], [6.704, 10.462, 11.762], [4.406, 6.244, 7.251], [1.91, 1.123, 5.68], [3.037, 5.492, 7.641], [6.726, 3.792, 5.221], [10.164, 8.204, 6.669], [1.124, 6.35, 10.025], [6.872, 9.348, 16.597], [2.642, 9.67, 10.724], [8.512, 2.892, 11.684], [7.624, 4.59, 7.639], [3.386, 0.392, 13.045], [7.095, 0.508, 13.235], [2.431, 4.047, 11.321], [2.838, 1.534, 9.93], [8.337, 10.475, 7.899], [10.288, 6.881, 9.211], [7.386, 8.302, 8.948], [1.498, 3.687, 9.164], [7.803, 9.351, 11.31], [5.408, 3.419, 7.503], [9.9, 5.67, 8.205], [3.665, 9.687, 11.988], [6.17, 6.335, 12.583], [10.489, 1.35, 7.487], [3.357, 1.663, 6.207], [1.359, 5.338, 11.295], [8.288, 2.269, 6.568], [10.41, 4.699, 11.661], [1.898, 6.237, 12.51], [10.016, 9.06, 16.801], [7.776, 7.955, 10.479], [9.252, 4.658, 5.717], [2.946, 2.609, 7.488], [0.332, 9.541, 6.056], [5.234, 9.78, 11.605], [2.288, 4.052, 7.816], [7.985, 3.82, 6.249], [8.599, 2.178, 9.203], [7.585, 2.53, 10.408], [4.647, 9.438, 7.288], [2.863, 10.491, 9.335], [0.233, 6.815, 6.034], [1.908, 10.267, 8.006], [6.268, 4.406, 8.492], [8.918, 1.454, 7.806], [4.84, 5.424, 5.885], [3.835, 0.244, 14.602], [10.433, 8.205, 8.283], [3.358, 8.357, 12.828], [6.592, 3.748, 9.929], [7.622, 9.087, 7.563], [9.22, 7.23, 10.378], [4.16, 0.255, 6.435], [5.475, 5.844, 8.459], [10.067, 3.159, 12.036], [4.175, 7.852, 7.041], [10.364, 5.351, 6.672], [8.543, 8.26, 6.51], [1.026, 4.237, 6.815], [3.314, 6.754, 13.043], [4.568, 6.027, 12.355], [4.233, 2.712, 5.291], [6.69, 1.239, 10.755], [5.255, 3.833, 5.906], [0.439, 8.049, 14.813], [6.628, 0.755, 22.719], [5.509, 2.664, 18.38], [6.631, 4.255, 22.728], [1.377, 0.753, 22.719], [5.488, 0.71, 19.131], [2.672, 9.496, 22.35], [8.835, 9.551, 14.684], [7.16, 6.15, 18.671], [9.398, 2.503, 20.96], [5.257, 7.629, 19.099], [8.724, 1.722, 16.039], [2.7, 9.972, 15.44], [9.07, 7.755, 22.771], [6.676, 6.002, 20.767], [2.313, 8.041, 15.724], [5.306, 4.658, 19.027], [6.673, 9.505, 20.762], [0.518, 5.833, 18.198], [8.074, 0.223, 18.443], [3.285, 6.668, 14.668], [10.472, 0.721, 19.098], [6.677, 2.511, 20.765], [8.348, 4.506, 15.328], [9.979, 3.372, 15.465], [1.425, 5.999, 20.767], [2.675, 2.499, 22.353], [6.629, 7.756, 22.72], [9.05, 1.989, 18.099], [8.854, 5.788, 17.806], [7.924, 9.502, 22.345], [4.145, 9.498, 20.96], [0.011, 0.753, 21.245], [7.925, 2.501, 22.349], [5.977, 1.549, 16.514], [7.925, 6.002, 22.352], [2.674, 5.997, 22.354], [0.01, 7.752, 21.246], [3.818, 7.749, 22.777], [1.792, 2.904, 18.628], [3.823, 4.247, 22.779], [5.253, 9.964, 14.834], [5.259, 7.749, 21.249], [4.191, 7.991, 16.706], [4.147, 5.999, 20.966], [7.33, 0.382, 15.159], [1.377, 7.749, 22.722], [0.014, 4.252, 21.25], [0.047, 4.099, 19.16], [9.62, 9.342, 18.71], [9.07, 0.749, 22.77], [9.396, 9.503, 20.954], [6.022, 6.32, 16.99], [3.818, 0.744, 22.772], [1.427, 2.509, 20.766], [8.672, 7.236, 15.59], [7.53, 3.167, 18.273], [2.458, 4.78, 18.309], [5.853, 7.932, 15.616], [5.264, 4.251, 21.253], [0.12, 5.194, 16.239], [4.061, 6.285, 17.997], [4.916, 3.729, 16.531], [4.15, 2.502, 20.966], [1.423, 9.5, 20.763], [9.073, 4.25, 22.773], [5.259, 0.749, 21.247], [7.886, 8.084, 18.854], [6.403, 9.519, 18.615], [1.38, 4.252, 22.727], [0.05, 7.632, 19.141], [9.398, 6.002, 20.963], [3.518, 2.199, 18.238], [7.208, 4.242, 14.28], [4.025, 1.861, 15.012], [6.948, 5.055, 13.076], [5.266, 2.604, 15.585], [6.197, 7.459, 13.775], [6.269, 2.946, 14.5], [10.33, 2.919, 13.615], [9.019, 5.749, 16.162], [2.101, 7.048, 17.459], [9.594, 8.45, 15.422]]}, "structure_after_r2SCAN": {"cell_angstrom": [10.5, 10.5, 28.0], "elements": "O O Si O O Si O Si Si O O O Si O O O O O O O O O O Si O O O O O Si Si O Si Si O O O O Si O O O O Si Si O Si Si Si O O Si Si O Si O O O Si O O O Si O Si O O Si O O O Si O O Hf O O O Hf O Hf O O O O O O Hf O O Hf O O O O O Hf O Hf O Hf O Hf O Hf Hf O Hf Hf Hf O Hf O O Hf O O Hf O Hf O Hf O O O O O O O O Hf Hf O Hf O O O O Hf O Hf O O O O Be O O P O O O Be O P", "tags": "10111001000001111011110001100110010111100010001010000010110100100001101012122121121112211211112112221122221222212121212211221221111211122221121211111111111", "positions_angstrom": [[6.705, 6.948, 11.21], [4.267, 9.809, 8.829], [1.905, 2.764, 10.429], [0.086, 2.297, 17.144], [0.579, 2.182, 11.171], [1.011, 0.326, 6.782], [6.202, 9.382, 6.909], [6.612, 10.467, 11.769], [4.406, 6.244, 7.251], [1.91, 1.123, 5.68], [3.037, 5.492, 7.641], [6.726, 3.792, 5.221], [10.164, 8.204, 6.669], [1.093, 6.349, 10.098], [6.491, 9.066, 16.545], [2.54, 9.66, 10.648], [8.516, 2.873, 11.679], [7.624, 4.59, 7.639], [3.12, 0.292, 13.001], [6.91, 0.441, 13.293], [2.427, 4.04, 11.332], [2.861, 1.543, 9.928], [8.337, 10.475, 7.899], [10.288, 6.881, 9.211], [7.386, 8.302, 8.948], [1.506, 3.69, 9.167], [7.71, 9.35, 11.324], [5.408, 3.419, 7.503], [9.9, 5.67, 8.205], [3.555, 9.678, 11.91], [6.164, 6.288, 12.597], [10.489, 1.35, 7.487], [3.357, 1.663, 6.207], [1.346, 5.32, 11.359], [8.288, 2.269, 6.568], [10.414, 4.664, 11.738], [1.891, 6.14, 12.643], [9.841, 8.853, 16.816], [7.744, 7.954, 10.486], [9.252, 4.658, 5.717], [2.946, 2.609, 7.488], [0.332, 9.541, 6.056], [5.117, 9.871, 11.563], [2.288, 4.052, 7.816], [7.985, 3.82, 6.249], [8.599, 2.178, 9.203], [7.585, 2.529, 10.408], [4.647, 9.438, 7.288], [2.86, 10.507, 9.312], [0.233, 6.815, 6.034], [1.908, 10.267, 8.006], [6.268, 4.406, 8.492], [8.918, 1.454, 7.806], [4.84, 5.424, 5.885], [3.537, 0.162, 14.562], [10.433, 8.205, 8.283], [3.343, 8.274, 12.616], [6.593, 3.746, 9.927], [7.622, 9.087, 7.563], [9.195, 7.232, 10.368], [4.16, 0.255, 6.435], [5.475, 5.844, 8.459], [10.064, 3.113, 12.064], [4.175, 7.852, 7.041], [10.364, 5.351, 6.672], [8.543, 8.26, 6.51], [1.026, 4.237, 6.815], [3.315, 6.746, 13.04], [4.553, 5.934, 12.431], [4.233, 2.712, 5.291], [6.681, 1.256, 10.786], [5.255, 3.833, 5.906], [0.292, 7.928, 14.792], [6.207, 0.528, 22.701], [5.153, 2.447, 18.324], [6.21, 4.027, 22.711], [0.956, 0.526, 22.702], [5.1, 0.482, 19.074], [2.252, 9.268, 22.333], [8.614, 9.327, 14.724], [6.77, 5.92, 18.634], [8.977, 2.275, 20.942], [4.881, 7.381, 19.142], [8.425, 1.506, 15.999], [2.38, 9.949, 15.43], [8.649, 7.527, 22.754], [6.255, 5.774, 20.75], [2.069, 8.038, 15.849], [4.927, 4.442, 19.001], [6.252, 9.277, 20.744], [0.174, 5.624, 18.231], [7.656, -0.02, 18.322], [3.367, 6.922, 14.705], [10.032, 0.475, 19.097], [6.256, 2.284, 20.748], [8.104, 4.279, 15.324], [9.732, 3.151, 15.466], [1.004, 5.772, 20.75], [2.254, 2.271, 22.335], [6.208, 7.528, 22.703], [8.677, 1.742, 18.062], [8.478, 5.58, 17.792], [7.503, 9.274, 22.328], [3.724, 9.27, 20.942], [-0.41, 0.525, 21.228], [7.504, 2.273, 22.332], [5.723, 1.445, 16.375], [7.504, 5.774, 22.335], [2.253, 5.769, 22.337], [-0.411, 7.524, 21.229], [3.397, 7.521, 22.76], [1.434, 2.681, 18.639], [3.402, 4.02, 22.762], [4.917, 9.818, 14.786], [4.838, 7.522, 21.232], [3.836, 8.067, 16.953], [3.726, 5.772, 20.949], [7.081, 0.112, 15.197], [0.956, 7.521, 22.705], [-0.407, 4.025, 21.232], [-0.329, 3.883, 19.148], [9.186, 9.105, 18.68], [8.648, 0.522, 22.753], [8.975, 9.276, 20.936], [5.572, 6.17, 16.97], [3.396, 0.516, 22.755], [1.006, 2.281, 20.748], [8.59, 6.99, 15.582], [7.173, 2.935, 18.27], [2.104, 4.574, 18.379], [5.324, 7.762, 15.561], [4.843, 4.024, 21.236], [-0.156, 4.935, 16.302], [3.683, 6.077, 18.056], [4.57, 3.564, 16.53], [3.729, 2.274, 20.948], [1.002, 9.272, 20.746], [8.652, 4.022, 22.755], [4.838, 0.522, 21.23], [7.462, 7.865, 18.822], [5.935, 9.258, 18.538], [0.959, 4.024, 22.71], [-0.356, 7.413, 19.132], [8.976, 5.774, 20.946], [3.158, 2.01, 18.202], [6.995, 4.149, 14.232], [3.746, 1.772, 14.938], [6.97, 5.001, 13.017], [4.979, 2.53, 15.505], [6.142, 7.363, 13.834], [5.863, 3.047, 14.405], [10.274, 2.805, 13.64], [8.772, 5.516, 16.17], [1.777, 6.813, 17.438], [9.427, 8.239, 15.425]]}, "run_times": ["melt and quench of 2 cells with the learned potential PET-MAD, 64 runs (155 atoms): 3,953 to 5,178 s each on 4 vCPUs (AMD EPYC).", "r²SCAN relaxation, 128 runs (155 atoms): 99 to 904 s each on 16 vCPUs (AMD EPYC, Intel Xeon).", "HSE06 single point, 3 runs (155 atoms): 358 to 512 s each on 16 vCPUs (AMD EPYC)."]}